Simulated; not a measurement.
{"material": "amorphous Si₃₇Te₆₃", "nominal_atomic_percent": {"Si": 37.0, "Te": 63.0}, "how_its_cells_were_made": "A learned potential (a NEP) cooled 6 melts of about 100 atoms (starting temperature 1200 K) at 0.7 K/ps, under 0.3 GPa, and another, PET-MAD, annealed them. VASP, in r²SCAN+rVV10 without spin, then relaxed each glass's atoms and volume at 0 K. The melts were cooled under a load, which was chosen to bring six trial glasses near their measured densities. So fast a quench leaves more disorder than a real glass has, and the composition may really crystallise or unmix.", "cell": "Number 1 of 6. One cell's values scatter about the glass's.", "atoms_in_the_cell": {"Si": 37, "Te": 63}, "structure": {"method": "A learned potential's quench, last relaxed in r²SCAN+rVV10 by our DFT code.", "cubic_cell_side_angstrom": 15.215, "positions_angstrom": {"Si": [[1.77, 5.85, 0.59], [14.19, 6.48, 7.03], [5.24, 9.13, 5.6], [10.74, 0.93, 4.36], [12.14, 0.35, 12.63], [0.04, 14.41, 11.89], [6.95, 7.19, 7.94], [13.98, 13.89, 9.99], [7.14, 10.77, 14.37], [8.25, 10.87, 9.77], [14.98, 13.81, 6.29], [7.71, 4.02, 5.11], [7.81, 2.08, 1.88], [14.87, 4.85, 0.52], [6.48, 5.78, 6.06], [0.52, 4.69, 4.4], [13.05, 2.53, 12.72], [5.62, 9.13, 13.79], [2.79, 12.41, 4.39], [0.05, 8.28, 14.4], [6.2, 2.41, 10.11], [8.13, 9.32, 7.9], [6.31, 11.33, 10.97], [9.25, 10.02, 13.75], [12.39, 12.35, 3.89], [9.23, 13.83, 2.6], [9.92, 2.56, 14.33], [9.4, 11.6, 1.96], [11.04, 7.38, 8.81], [8.22, 5.74, 9.35], [0.33, 10.88, 11.59], [2.08, 8.34, 13.26], [9.9, 2.52, 2.83], [0.95, 13.08, 3.03], [6.71, 14.15, 8.77], [0.9, 1.33, 11.38], [6.0, 2.48, 7.76]], "Te": [[12.24, 1.95, 5.88], [3.53, 4.69, 1.98], [1.71, 8.91, 10.84], [2.34, 0.74, 9.39], [10.63, 9.48, 7.47], [5.71, 8.9, 11.31], [14.38, 11.28, 2.79], [10.79, 11.52, 15.09], [12.67, 12.74, 6.36], [4.54, 8.17, 7.86], [14.82, 2.47, 14.72], [4.2, 13.0, 1.3], [11.55, 2.94, 1.0], [2.42, 2.14, 13.2], [10.19, 5.38, 7.54], [6.48, 12.79, 13.04], [1.93, 12.79, 12.04], [4.52, 1.06, 11.47], [0.94, 8.07, 1.54], [4.81, 12.65, 9.46], [5.24, 0.15, 7.08], [6.0, 7.23, 4.07], [13.72, 14.05, 13.85], [1.8, 12.38, 6.72], [8.83, 14.53, 4.96], [14.77, 0.33, 8.15], [11.64, 14.71, 10.32], [14.1, 10.35, 13.64], [7.59, 3.36, 14.91], [9.91, 0.11, 13.73], [8.43, 2.54, 7.04], [3.01, 6.02, 13.56], [3.55, 10.02, 3.91], [4.62, 14.08, 3.8], [14.4, 3.04, 10.67], [11.01, 4.0, 12.54], [3.44, 10.01, 14.59], [0.01, 4.14, 6.82], [1.67, 14.0, 0.8], [13.72, 5.1, 2.86], [13.69, 6.34, 14.03], [7.04, 10.75, 1.68], [9.55, 4.85, 3.67], [6.49, 6.93, 14.67], [12.25, 6.54, 5.54], [6.86, 4.56, 11.2], [4.51, 4.3, 6.86], [7.51, 14.89, 1.12], [11.75, 14.49, 2.45], [15.15, 15.13, 4.16], [9.24, 7.69, 14.75], [0.7, 8.19, 6.31], [14.12, 11.41, 9.54], [6.09, 2.67, 3.64], [9.55, 7.28, 10.86], [10.15, 10.83, 11.48], [7.07, 10.78, 6.07], [2.21, 6.58, 4.62], [7.9, 0.55, 10.31], [8.89, 12.87, 8.32], [1.88, 2.85, 3.26], [13.5, 7.13, 9.4], [10.62, 10.55, 3.88]]}}, "density": {"method": "The volume that VASP's r²SCAN+rVV10 gave after the learned potential's quench.", "known_error": "It was about 4% under the measured density in 32 chalcogenide glasses and films.", "g_per_cm3": 4.28}, "thermal_conductivity": {"method": "Calculated by the harmonic theory of Allen and Feldman, in r²SCAN+rVV10 without spin, by our plane-wave PAW DFT code. That relaxed the cell's atoms again at its volume, to 0.003 eV/Å, and found its force constants by perturbation theory, at 300 eV and Γ. They were interpolated to 4×4×4 wavevectors, with the long-ranged forces of the Born charges. A mode's diffusivity sums its couplings to the others by the heat flux, and we gave that sum's delta function a Gaussian's standard deviation of 0.35 meV, which is four spacings of the lower half of the modes. The modes have Bose–Einstein statistics, and the structure is frozen at every temperature. Anharmonicity, the long free paths of sound waves, any electrons' heat and a film's interfaces are left out.", "known_error": "It usually reads low, and it failed its check on changes. For about 35 chalcogenide glasses and films at room temperature, it gave a median of about 0.75 of the measured value, and 0.6 to 1.15 for eight in ten. Most bulk selenides read about 0.7, as did Ge₂Sb₂Te₅, the best-measured film, while one laboratory's films and two Te-rich glasses mostly read high. It followed the changes among bulk Ge–Ga–Se glasses, but among like tellurides it did worse than assuming none. Other temperatures are unchecked, and many such glasses soften or crystallise below 600 K.", "at_300_k_w_per_m_k": 0.11, "along_x_y_and_z_at_300_k_w_per_m_k": [0.109, 0.112, 0.11], "by_temperature_w_per_m_k": {"100 K": 0.0956, "150 K": 0.103, "200 K": 0.106, "250 K": 0.109, "300 K": 0.11, "400 K": 0.112, "500 K": 0.113, "600 K": 0.113}}, "dielectric_response": {"method": "Perturbation theory in r²SCAN+rVV10 by our DFT code, on one shifted k-point, with the ions' part from the harmonic modes at Γ. One soft mode can dominate that part in a cell.", "known_error": "These weren't checked against measurements, and defect levels in a quenched cell's gap can inflate them. In 99 chalcogenide cells the electronic constant was a median 6% above that of a method in VASP, and the static one 9%.", "electronic_dielectric_constant": 8.65, "static_dielectric_constant": 12.8, "mean_born_charges_e": {"Si": 1.48, "Te": -0.87}}, "run_times": ["r²SCAN+rVV10 relaxation, perturbation theory with a field and Allen–Feldman sums in our DFT code (100 atoms): 1,175 s on 16 vCPUs (AMD EPYC)."]}